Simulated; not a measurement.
{"formula": "MnIn2Zr2Se6", "space_group": "C2/m", "property": "band gap and magnetic moments under pressure", "method": {"name": "r²SCAN+rVV10, from cells of slightly less and more volume with the shape and atoms relaxed, at 0 K", "program": "dft", "known_error": "In our tests of r²SCAN on nine mostly stiff crystals without moments, the gap's dE/d ln V was on average 1.0 eV from the measured one and its dE/dP 7 meV per GPa, though a soft crystal's error per GPa can be many times that, and those tests say nothing of a magnet's slopes."}, "notes": ["The remaining notes are on the crystal's structure and ground state.", "r²SCAN+rVV10 can choose the wrong magnetic order, or give one to a crystal that really has none."], "caution": "The crystal's structure or ground state is in some doubt; see the notes after the results.", "structure": {"cell": {"a": 6.644, "b": 11.487, "c": 7.88, "beta": 106.2}, "sites": [["Mn", "2a", 0, 0, 0], ["In", "4h", 0, 0.1661, 0.5], ["Zr", "4g", 0, 0.3326, 0], ["Se", "4i", 0.267, 0, 0.7969], ["Se", "8j", 0.2379, 0.1681, 0.2067]], "relaxed_in": "r²SCAN+rVV10", "starting_structure": "a calculated one from the Alexandria database"}, "values": {"gap_slope_with_pressure_meV_per_GPa": -145, "gap_slope_with_log_volume_eV": 5.13, "least_direct_gap_slope_with_log_volume_eV": 4.56, "log_moment_slope_with_log_volume": 0.09, "hydrostatic_bulk_modulus_GPa": 35.4}, "ground_state": {"method": "r²SCAN+rVV10", "program": "dft", "energy_above_hull_meV_per_atom": 49, "band_gap_eV": 0.17, "magnetic_order": "antiferromagnetic"}, "notes_on_the_results": {"notes": ["With 1% less and more volume (steps of 0.01 in ln V), and the shape and atoms relaxed, in the same magnetic order, the pressure changes by +0.36 and −0.35 GPa, which is a bulk modulus of 35.4 GPa. Each 1% of volume changes a by 0.22%, b by 0.32% and c by 0.45%, and the angles too.", "The r²SCAN+rVV10 gap changes by −51 meV when squeezed and by +51 meV when stretched, so dE/d ln V is 5.13 eV and dE/dP is −144.7 meV per GPa.", "The least direct gap changes by −45 meV when squeezed and by +46 meV when stretched, so its dE/d ln V is 4.56 eV and its dE/dP is −128.7 meV per GPa.", "The integral of the spin density's size, which is 0.45 μB per atom, changes by −0.09% when squeezed and by +0.08% when stretched, so d ln m/d ln V is 0.09.", "The remaining notes are on the crystal's structure and ground state.", "Calculated moments can open a gap as narrow as this crystal's in one that is really a metal, as r²SCAN's do in TaSe₂, though a real gap may also be wider."]}, "run_times": {"this_property": ["r²SCAN+rVV10 relaxation in a fixed cell, 9 runs (22 atoms, 90 k-points, spin-polarised): from 42 s (1 step) to 1.8 min (5 steps) on 16 vCPUs (AMD EPYC), summing to 12 min.", "r²SCAN+rVV10 single point with band energies, 3 runs (22 atoms, 90 k-points, bands at 102 k-points, spin-polarised): 70 to 95 s each on 16 vCPUs (AMD EPYC), summing to 4.0 min.", "Together these used 4.2 vCPU-hours."]}}